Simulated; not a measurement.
{"formula": "LaY2Ag2", "space_group": "Cmcm", "property": "orbital make-up of the electronic states", "method": {"name": "r²SCAN, with Löwdin's projections of the states", "program": "our DFT code", "known_error": "In our tests on 61 crystals, our DFT code and VASP agreed within 0.05 eV on a centre and 1 point on a share nine times in ten, but another choice of orbitals often changes a share by 10 to 60% of itself, and typically moves a centre by 0.1 eV, or by 0.3 for an early metal's d and 0.7 for a metal's p."}, "notes": ["Our DFT code projects the states on free atoms' orbitals, made orthogonal by Löwdin's method, and our own script averages over energy, so counts and shares are approximate.", "A shell's centre is the mean energy of the middle 80% of its filled states, over all its element's atoms, and its marks are the means around their 10% and 90% points. Its count includes its share of the bonds, so a formally empty shell has one too.", "Energies are from the Fermi level, and states are counted down to −12 eV, or −17 for La 5d and Y 4d. A shell may have gaps between its marks, so its centre is a mean and needn't be a level. Weight in a distant band can pull a mark far out, and the centre too.", "Densities of states are of both spins, and are converged to about 5%, except beside narrow peaks and in dips. Those at the Fermi level are averaged over about 0.1 eV, so beside a steep edge they take in its tail.", "The rest of the states lies in shells that aren't named, such as most elements' outer s, or in no orbital, as between the atoms. Most metals' empty p shells aren't projected on, so their neighbours' counts and shares take in part of that weight.", "The d shells of La and Y are wide enough to take in part of the neighbours' states, so their weight in the filled states and at the Fermi level can be too high.", "The f shell of La is empty in the free atom, so its count is mixed in from other states, and its weight in the filled states and at the Fermi level depends much on the projection."], "values": {"filled_shells": {"La 5d": {"electrons_per_atom": 2.4, "centre_eV": -1.48, "lower_mark_eV": -4.5, "upper_mark_eV": -0.2}, "La 4f": {"electrons_per_atom": 0.1, "centre_eV": -1.25, "lower_mark_eV": -5.0, "upper_mark_eV": -0.1}, "Y 4d": {"electrons_per_atom": 2.1, "centre_eV": -1.28, "lower_mark_eV": -4.3, "upper_mark_eV": -0.2}, "Ag 4d": {"electrons_per_atom": 9.7, "centre_eV": -5.13, "lower_mark_eV": -5.4, "upper_mark_eV": -4.7}}, "states_at_the_fermi_level_per_eV_per_atom": 0.86, "mean_states_per_eV_per_atom_in_ranges_from_the_fermi_level": {"−1.5 to 0 eV": 0.77, "−0.3 to 0 eV": 0.94, "0 to 0.3 eV": 0.93, "0 to 1.5 eV": 1.05}, "shares_at_the_fermi_level_percent": {"Y 4d": 46, "La 5d": 30, "Ag 4d": 3, "La 4f": 3, "the rest": 18}, "states_at_the_fermi_level_per_eV_per_atom_of_its_element": {"La 5d": 1.31, "La 4f": 0.12, "Y 4d": 0.99, "Ag 4d": 0.067}}, "structure": {"cell": {"a": 3.673, "b": 27.379, "c": 5.397}, "sites": [["La", "4c", 0, 0.1429, 0.25], ["Y", "4c", 0, 0.7676, 0.25], ["Y", "4c", 0, 0.9531, 0.25], ["Ag", "4c", 0, 0.3584, 0.25], ["Ag", "4c", 0, 0.5416, 0.25]], "relaxed_in": "r²SCAN", "starting_structure": "a calculated one from the Alexandria database"}, "ground_state": {"method": "r²SCAN", "program": "our DFT code", "energy_above_hull_meV_per_atom": 53, "magnetic_order": "none"}, "notes_on_the_results": {"notes": ["Within 1.5 eV of the Fermi level the density of states, per eV and atom and averaged over about 0.1 eV, is highest (1.87) at the upper end of that range. Within 1.5 eV of the Fermi level it is lowest (0.29) at the lower end of that range."]}, "run_times": {"this_property": ["Our DFT code, r²SCAN single point with density of states (10 atoms, 700 k-points, 3,888-point k-mesh for the density of states): 1.8 min on 16 vCPUs (AMD EPYC)."]}}